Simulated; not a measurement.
{"formula": "Na2CrV2Se6", "space_group": "C2/m", "property": "electric field gradients and quadrupole couplings", "method": {"name": "r²SCAN", "program": "dft", "known_error": "In our tests on 74 crystals, none a known magnet or with a U, 83 quadrupole couplings lay typically 10% from the measured ones, but small ones can be far off, and in four salts with nearly degenerate d orbitals Fe's Mössbauer splittings were mostly 1.6 to 3 times too large."}, "notes": ["The gradients are for atoms at rest. Vzz is the tensor's principal value of largest size. A coupling is the size of eQVzz/h, for the isotope's tabulated quadrupole moment Q (Stone, IAEA, INDC(NDS)-0833, 2021). A site's number counts its element's sites in the structure's order.", "The gradients are those of the magnetic state, whose order, uneven filling of the orbitals or slight distortion can give a site a gradient or an asymmetry that the structure's symmetry forbids. Where it makes a site's atoms differ, the largest is given. An NQR line leaves out the hyperfine field of that order, which would split it.", "The remaining notes are on the crystal's structure and ground state.", "Without a U, r²SCAN can turn an insulating sulfide or selenide with moments into a metal, as r²SCAN did GaV₄S₈ in our tests, though most such metals had no gap in HSE06 either.", "r²SCAN can give a metal moments that are too large, or that the real one lacks, and can choose the wrong order."], "caution": "Some of these results are doubtful; see the notes after them.", "values": {"sites": {"Na": {"Vzz_1e21_V_per_m2": -0.38, "asymmetry": 0.62, "Vzz_axis": "at 40° to its shortest bond (to Se)", "isotope": "23Na", "quadrupole_coupling_size_MHz": 0.952, "highest_NQR_line_MHz": 0.506}, "Cr": {"Vzz_1e21_V_per_m2": -2.55, "asymmetry": 0.22, "isotope": "53Cr", "quadrupole_coupling_size_MHz": 9.23, "highest_NQR_line_MHz": 4.65}, "V": {"Vzz_1e21_V_per_m2": -2.87, "asymmetry": 0.92, "isotope": "51V", "quadrupole_coupling_size_MHz": 3.61, "highest_NQR_line_MHz": 0.704}, "Se1": {"Vzz_1e21_V_per_m2": -6.53, "asymmetry": 0.97}, "Se2": {"Vzz_1e21_V_per_m2": -7.7, "asymmetry": 0.35}}}, "structure": {"cell": {"a": 6.238, "b": 11.034, "c": 7.382, "beta": 108.02}, "sites": [["Na", "4g", 0, 0.1591, 0], ["Cr", "2c", 0, 0, 0.5], ["V", "4h", 0, 0.3212, 0.5], ["Se", "4i", 0.2662, 0, 0.3054], ["Se", "8j", 0.2434, 0.1629, 0.71]], "relaxed_in": "r²SCAN", "starting_structure": "a calculated one, made by putting other elements into a structure from the Materials Project or the Crystallography Open Database and relaxing it with the learned potential PET-OMat"}, "ground_state": {"method": "r²SCAN", "program": "dft", "energy_above_hull_meV_per_atom": 28, "magnetic_order": "ferromagnetic", "kind_of_order_is_decided_in_this_method": false}, "notes_on_the_results": {"notes": ["At Cr, V, Se1 and Se2, a coarser mesh of k-points may change the gradient by up to a quarter, or by 0.04 × 10²¹ V/m² where it is small.", "Where the asymmetry is near 1, Vzz's sign and axis say little.", "The remaining notes are on the crystal's structure and ground state.", "The magnetic order is undecided, since the lowest states are too close to rank with confidence."]}, "run_times": {"this_property": ["r²SCAN single point with electric field gradients, 2 runs (11 atoms, spin-polarised): 78 s (384 k-points) and 2.2 min (800 k-points) on 16 vCPUs (Intel Xeon)."]}}